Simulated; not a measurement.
{"formula": "MgAg3Al2", "space_group": "P4/mmm", "property": "orbital make-up of the electronic states", "method": {"name": "r²SCAN, with Löwdin's projections of the states", "program": "our DFT code", "known_error": "In our tests on 61 crystals, our DFT code and VASP agreed within 0.05 eV on a centre and 1 point on a share nine times in ten, but another choice of orbitals often changes a share by 10 to 60% of itself, and typically moves a centre by 0.1 eV, or by 0.3 for an early metal's d and 0.7 for a metal's p."}, "notes": ["Our DFT code projects the states on free atoms' orbitals, made orthogonal by Löwdin's method, and our own script averages over energy, so counts and shares are approximate.", "A shell's centre is the mean energy of the middle 80% of its filled states, over all its element's atoms, and its marks are the means around their 10% and 90% points. Its count includes its share of the bonds, so a formally empty shell has one too.", "Energies are from the Fermi level, and states are counted down to −12 eV, or −17 for Al 3p. A shell may have gaps between its marks, so its centre is a mean and needn't be a level. Weight in a distant band can pull a mark far out, and the centre too.", "Densities of states are of both spins, and are converged to about 5%, except beside narrow peaks and in dips. Those at the Fermi level are averaged over about 0.1 eV, so beside a steep edge they take in its tail."], "caution": "Some of these results are doubtful; see the notes after them.", "values": {"filled_shells": {"Ag 4d": {"electrons_per_atom": 9.8, "centre_eV": -6.14, "lower_mark_eV": -7.2, "upper_mark_eV": -5.0}, "Al 3p": {"electrons_per_atom": 2.6, "centre_eV": -4.22, "lower_mark_eV": -8.0, "upper_mark_eV": -0.9}}, "states_at_the_fermi_level_per_eV_per_atom": 0.23, "mean_states_per_eV_per_atom_in_ranges_from_the_fermi_level": {"−1.5 to 0 eV": 0.23, "−0.3 to 0 eV": 0.22, "0 to 0.3 eV": 0.22, "0 to 1.5 eV": 0.31}, "shares_at_the_fermi_level_percent": {"Al 3p": 33, "Ag 4d": 10, "the rest": 57}, "states_at_the_fermi_level_per_eV_per_atom_of_its_element": {"Ag 4d": 0.044, "Al 3p": 0.23}}, "structure": {"cell": {"a": 3.229, "c": 9.614}, "sites": [["Mg", "1a", 0, 0, 0], ["Ag", "1d", 0.5, 0.5, 0.5], ["Ag", "2h", 0.5, 0.5, 0.1803], ["Al", "2g", 0, 0, 0.3358]], "relaxed_in": "r²SCAN", "starting_structure": "a calculated one from the Alexandria database"}, "ground_state": {"method": "r²SCAN", "program": "our DFT code", "energy_above_hull_meV_per_atom": 56, "magnetic_order": "none"}, "notes_on_the_results": {"notes": ["Within 1.5 eV of the Fermi level the density of states, per eV and atom and averaged over about 0.1 eV, is highest (0.38) at the upper end of that range. Within 1.5 eV of the Fermi level it is lowest (0.21) at +0.25 eV.", "The rest of the states lies in shells that aren't named, such as most elements' outer s, or in no orbital, as between the atoms. At the Fermi level it is so large that the named shells are a poor description. Most metals' empty p shells aren't projected on, so their neighbours' counts and shares take in part of that weight."]}, "run_times": {"this_property": ["Our DFT code, r²SCAN single point with density of states (6 atoms, 484 k-points, 2,800-point k-mesh for the density of states): 22 s on 4 vCPUs (AMD EPYC)."]}}